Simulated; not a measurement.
{"material": "amorphous Si₅₃Al₂₄B₁₈Zr₅ oxynitride with 22% N", "family": "silicate glasses and oxynitrides", "design": {"base": "Si", "second": "Al", "second_percent": 24, "third": "B", "third_percent": 18, "fourth": "Zr", "fourth_percent": 5, "nitrogen": 22}, "nominal_atomic_percent": {"Al": 9.19, "B": 6.89, "N": 13.58, "O": 48.14, "Si": 20.29, "Zr": 1.91}, "method": "One cell of this glass, which learned potentials quenched from the melt and DFT then relaxed. One cell's values scatter about the glass's. Springs kept the hot anions from pairing. So fast a quench leaves more disorder than a real glass has, and the composition may really crystallise or unmix. VASP then calculated the cells in r²SCAN+rVV10 at one k-point, without spin. A cell counts as relaxed if no force is over 0.15 eV/Å. A learned potential proposes how the ions follow a strain or a field, and directions in which it slides are pinned. That can leave one cell's modulus a fifth too high. The moduli are Voigt's averages, an upper bound. Neighbours are counted within 1.32 times the cation's usual distance to its three nearest anions, and their means are over the cations. The mean bond length averages each kind of bond's median. The formation energy is from the elements' crystals and molecules, whose runs had their own cutoff and k-meshes, with no correction. The electrons' responses are plain r²SCAN's. The spectrum is of independent electrons on a finer mesh, with the empty bands raised by HSE06's shift. Tauc's line is fitted where α is 30,000 to 200,000 per cm, and no gap is given where it ends well below the cells' lowest transitions. The index is at 633 nm, from ε∞ in a finite field, with that spectrum's dispersion.", "check_against_measurements": {"summary": "Against measurements on dense films and bulk glasses of oxides and oxynitrides, this method's mean error, and its root-mean-square error in a change, were: density 1% low and 5% (45 cases); Young's modulus 18% low and 21% (29 cases); index 1% high and 3% (34 cases); dielectric constant κ 3% low and 37% (76 cases); Tauc gap 13% low and 23% (31 cases, and 1 with no value). Over amorphous materials of all sorts, they were 1% high and 2% for 50 bond lengths, and 1% high and 13% for 53 coordination numbers. No formation energy or thermal conductivity was compared.", "properties": {"density": {"bar": "met", "least_change_taken_as_resolved": "12%"}, "Young's modulus": {"bar": "missed, with an error in a change of 21% (23% among films), against a bar of 11% and 64% for predicting no change", "least_change_taken_as_resolved": "26%"}, "refractive index": {"bar": "missed, with an error in a change of 4.1% among films, against a bar of 3.5% and 19% for predicting no change", "least_change_taken_as_resolved": "7%"}, "dielectric constant κ": {"bar": "missed, with an error in a change of 37% (45% among films), against a bar of 15% and 90% for predicting no change", "least_change_taken_as_resolved": "57%"}, "Tauc gap": {"bar": "missed, with an error in a change of 23%, against a bar of 9% and 39% for predicting no change", "least_change_taken_as_resolved": "26%"}, "mean bond length": {"bar": "missed, with an error in a change of 2.7% among films, against a bar of 2% and 22% for predicting no change", "least_change_taken_as_resolved": "4%"}, "mean coordination number": {"bar": "missed, with an error in a change of 13% (15% among films), against a bar of 10% and 69% for predicting no change", "least_change_taken_as_resolved": "17%"}}}, "caution": "Some of these results are doubtful; see the notes after them.", "atoms_in_the_cell": {"Al": 9, "B": 7, "N": 14, "O": 49, "Si": 21, "Zr": 2}, "density_g_per_cm3": 2.395, "youngs_modulus_gpa": 72.453, "mean_coordination": 3.897, "mean_bond_length_angstrom": 1.688, "formation_energy_ev_per_atom": -2.452, "static_dielectric_constant": 4.727, "refractive_index": 1.595, "tauc_gap_ev": 5.02, "bulk_modulus_gpa": 48.675, "shear_modulus_gpa": 28.937, "electronic_dielectric_constant": 2.498, "hse06_gap_between_levels_at_gamma_ev": 4.011, "failures": [], "structure_from_the_learned_potential": {"cubic_cell_side_angstrom": 11.291, "positions_angstrom": {"Al": [[10.155, 0.667, 4.716], [8.021, 4.661, 1.269], [10.089, 11.227, 9.388], [8.143, 1.624, 8.794], [3.834, 11.178, 5.222], [6.157, 9.672, 3.443], [3.61, 2.058, 0.97], [3.561, 3.773, 7.787], [1.487, 5.88, 8.989]], "B": [[8.06, 6.594, 6.901], [8.268, 3.832, 10.401], [9.45, 10.89, 7.222], [2.689, 8.475, 9.038], [2.38, 3.772, 10.472], [3.657, 0.376, 10.128], [11.282, 9.675, 0.037]], "N": [[2.634, 4.424, 9.365], [1.462, 8.94, 3.666], [10.294, 8.828, 3.12], [2.474, 0.86, 1.899], [2.127, 3.075, 0.316], [9.315, 9.989, 8.381], [2.464, 1.088, 4.786], [8.578, 3.202, 0.352], [8.016, 5.293, 10.692], [2.136, 3.282, 6.678], [11.225, 2.036, 5.379], [9.586, 10.601, 5.866], [0.127, 0.205, 3.363], [5.163, 6.506, 4.56]], "O": [[8.47, 7.581, 9.67], [4.526, 4.839, 6.755], [11.27, 10.668, 10.451], [4.797, 2.982, 1.727], [6.694, 9.107, 8.653], [3.402, 7.409, 2.908], [10.864, 1.922, 0.818], [6.211, 0.155, 3.024], [6.671, 0.866, 8.36], [10.051, 4.032, 3.381], [1.908, 9.54, 8.61], [0.975, 2.758, 2.969], [9.583, 0.922, 7.855], [8.141, 3.301, 9.173], [11.204, 5.834, 9.871], [1.543, 0.682, 7.385], [7.579, 6.4, 5.655], [9.045, 0.995, 10.314], [5.003, 0.665, 6.286], [3.168, 10.101, 6.423], [1.349, 5.841, 7.278], [8.497, 0.657, 1.504], [4.979, 5.606, 2.001], [0.332, 4.668, 5.146], [8.541, 7.887, 7.1], [0.147, 4.537, 1.25], [2.7, 10.869, 10.722], [3.863, 0.157, 8.709], [4.076, 8.652, 8.965], [5.89, 8.184, 2.51], [0.28, 6.384, 3.064], [6.752, 8.775, 4.998], [4.834, 3.961, 4.154], [4.226, 9.854, 4.0], [7.011, 4.251, 2.554], [8.048, 9.995, 3.332], [8.669, 1.238, 3.991], [5.518, 7.54, 6.99], [2.155, 7.375, 9.532], [0.809, 10.002, 1.19], [7.862, 5.745, 7.94], [4.678, 2.558, 8.232], [10.614, 7.595, 5.281], [10.657, 8.484, 0.019], [4.299, 1.3, 10.817], [5.921, 6.766, 9.463], [9.344, 5.881, 1.634], [2.725, 5.396, 5.004], [3.258, 9.572, 1.638]], "Si": [[9.241, 1.69, 0.536], [5.404, 4.136, 2.634], [7.425, 6.214, 9.437], [11.177, 3.358, 4.367], [8.268, 8.76, 8.475], [6.19, 7.344, 5.533], [3.083, 8.949, 3.147], [1.645, 4.82, 6.088], [4.323, 5.128, 5.186], [10.619, 5.258, 2.461], [0.239, 9.918, 2.893], [4.95, 6.94, 2.908], [0.706, 3.008, 1.255], [0.138, 7.781, 3.909], [5.461, 8.032, 8.51], [5.191, 1.135, 7.795], [7.833, 0.312, 2.979], [2.551, 10.723, 7.721], [1.546, 1.8, 6.11], [1.582, 1.117, 3.348], [2.378, 10.736, 1.01]], "Zr": [[9.011, 8.893, 4.848], [9.952, 6.662, 10.959]]}}, "structure_relaxed_by_dft": {"cubic_cell_side_angstrom": 11.281, "positions_angstrom": {"Al": [[10.148, 0.666, 4.711], [8.006, 4.656, 1.269], [10.087, 11.232, 9.372], [8.147, 1.628, 8.778], [3.829, 11.164, 5.211], [6.15, 9.667, 3.454], [3.61, 2.057, 0.967], [3.548, 3.776, 7.788], [1.491, 5.885, 8.988]], "B": [[8.049, 6.593, 6.899], [8.269, 3.826, 10.394], [9.448, 10.869, 7.207], [2.674, 8.478, 9.04], [2.382, 3.786, 10.471], [3.66, 0.361, 10.114], [0.007, 9.659, 0.023]], "N": [[2.644, 4.431, 9.36], [1.454, 8.931, 3.653], [10.274, 8.822, 3.122], [2.464, 0.864, 1.887], [2.13, 3.082, 0.325], [9.328, 9.973, 8.371], [2.46, 1.086, 4.78], [8.581, 3.204, 0.36], [7.993, 5.283, 10.69], [2.129, 3.287, 6.668], [11.212, 2.039, 5.379], [9.596, 10.581, 5.852], [0.123, 0.209, 3.358], [5.157, 6.5, 4.555]], "O": [[8.472, 7.578, 9.667], [4.51, 4.844, 6.755], [11.262, 10.656, 10.433], [4.8, 2.972, 1.729], [6.69, 9.11, 8.646], [3.405, 7.394, 2.893], [10.858, 1.912, 0.821], [6.197, 0.158, 3.019], [6.667, 0.866, 8.363], [10.037, 4.022, 3.379], [1.894, 9.543, 8.601], [0.973, 2.761, 2.969], [9.575, 0.922, 7.842], [8.154, 3.3, 9.162], [11.19, 5.808, 9.844], [1.554, 0.689, 7.374], [7.569, 6.403, 5.645], [9.039, 1.0, 10.303], [5.002, 0.657, 6.273], [3.167, 10.081, 6.409], [1.396, 5.851, 7.27], [8.494, 0.646, 1.507], [4.992, 5.59, 2.004], [0.333, 4.671, 5.139], [8.521, 7.892, 7.092], [0.131, 4.53, 1.243], [2.712, 10.834, 10.709], [3.865, 0.147, 8.692], [4.062, 8.655, 8.951], [5.898, 8.179, 2.511], [0.273, 6.381, 3.046], [6.725, 8.78, 5.008], [4.828, 3.949, 4.159], [4.224, 9.841, 3.996], [7.021, 4.224, 2.575], [8.038, 10.0, 3.357], [8.661, 1.248, 3.996], [5.504, 7.53, 6.994], [2.138, 7.383, 9.549], [0.809, 9.998, 1.191], [7.851, 5.753, 7.944], [4.652, 2.546, 8.219], [10.597, 7.576, 5.278], [10.698, 8.451, 0.003], [4.291, 1.294, 10.805], [5.907, 6.774, 9.471], [9.317, 5.879, 1.644], [2.723, 5.393, 4.976], [3.26, 9.567, 1.643]], "Si": [[9.232, 1.687, 0.536], [5.411, 4.119, 2.643], [7.411, 6.215, 9.445], [11.165, 3.358, 4.367], [8.267, 8.758, 8.477], [6.171, 7.341, 5.536], [3.079, 8.932, 3.147], [1.652, 4.825, 6.075], [4.318, 5.122, 5.182], [10.598, 5.252, 2.457], [0.225, 9.911, 2.884], [4.953, 6.932, 2.901], [0.705, 3.004, 1.25], [0.134, 7.774, 3.902], [5.452, 8.036, 8.514], [5.191, 1.132, 7.783], [7.822, 0.323, 2.982], [2.548, 10.712, 7.705], [1.543, 1.807, 6.099], [1.58, 1.113, 3.342], [2.377, 10.723, 1.007]], "Zr": [[8.995, 8.872, 4.862], [9.955, 6.649, 10.95]]}}, "notes_on_the_results": {"known_limit": "Over the 6 cells of amorphous Si₅₃Al₂₄B₁₈Zr₅ oxynitride with 22% N, 4 of the 42 B atoms have only two neighbours. The learned potential's fast quench often leaves such atoms, so boron's coordination here, and the properties that depend on it, needn't be a real glass's."}, "run_times": ["melt and quench on the learned potential PET-MAD-S 1.6 (with VASP's single points, to correct its pressure), 6 runs (99 to 102 atoms): 3,590 to 8,650 s each on 4 vCPUs (AMD EPYC, Intel Xeon).", "r²SCAN+rVV10 relaxation in VASP, 6 runs (99 to 102 atoms): 230 to 433 s each on 16 vCPUs (AMD EPYC, Intel Xeon).", "r²SCAN response to a field in VASP, 4 runs (99 to 102 atoms): 629 to 1,293 s each on 16 vCPUs (AMD EPYC, Intel Xeon).", "r²SCAN+rVV10 force constants in VASP, 4 runs (99 to 102 atoms): 480 to 623 s each on 16 vCPUs (AMD EPYC, Intel Xeon).", "r²SCAN+rVV10 elastic constants in VASP, 6 runs (99 to 102 atoms): 605 to 1,988 s each on 16 vCPUs (AMD EPYC, Intel Xeon).", "HSE06 levels in VASP, 4 runs (99 to 102 atoms): 138 to 335 s each on 16 vCPUs (AMD EPYC).", "r²SCAN optical spectrum in VASP, 4 runs (99 to 102 atoms): 377 to 1,126 s each on 16 vCPUs (AMD EPYC)."]}